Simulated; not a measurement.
{"formula": "CsAsH", "space_group": "C2/m", "property": "refractive index and optical absorption", "method": {"name": "r²SCAN+rVV10 by independent particles, moved to HSE06's gap, without excitons, local fields, phonons or spin–orbit coupling", "program": "dft", "known_error": "In our tests on 54 crystals with direct gaps over 1.2 eV, it missed the refractive index measured below the gap by 3% on average, while Abbe numbers were about a quarter too high, and absorption near the edge was often only half the measured."}, "notes": ["Local fields, which are strong in a molecule or a molecular ion, would lower the index most along its bonds, and can halve the birefringence.", "The onsets share the error of HSE06's gap. In our tests on 150 semiconductors to which it gave 1 to 4 eV, HSE06 missed the measured gap by 0.3 eV on average, and was up to about 1 eV too narrow in ionic ones.", "Coordinates of k are in the reciprocal axes of the conventional cell."], "caution": "Some of these results are doubtful; see the notes after them.", "structure": {"cell": {"a": 11.825, "b": 5.692, "c": 4.951, "beta": 94.43}, "sites": [["Cs", "4i", 0.1334, 0, 0.3062], ["As", "4i", 0.4241, 0, 0.1595], ["H", "4i", 0.331, 0, 0.923]], "relaxed_in": "r²SCAN+rVV10", "starting_structure": "a calculated one from the Alexandria database"}, "values": {"refractive_index_at_long_wavelengths": 2.19, "electronic_permittivity": 4.81, "refractive_index_at_589_nm": 2.39, "refractive_index_at_589_nm_by_polarisation": {"at 32° from c": 2.2, "along b": 2.37, "at 28° from a": 2.58}, "birefringence_at_long_wavelengths": 0.265, "birefringence_at_589_nm": 0.383, "abbe_number": null, "onset_of_direct_absorption_at_1_per_μm_eV": 1.78, "onset_above_band_gap_eV": 0.48, "onset_of_direct_absorption_at_10_per_μm_eV": 2.75, "direct_absorption_at_589_nm_per_μm": 1.9, "efficiency_of_an_ideal_solar_cell_0.5_μm_thick_by_direct_absorption_percent": 20.0}, "ground_state": {"method": "r²SCAN+rVV10", "program": "dft", "energy_above_hull_meV_per_atom": 7, "magnetic_order": "none"}, "notes_on_the_results": {"notes": ["Every transition is moved up by 0.48 eV, which makes the least direct gap 1.30 eV, as in HSE06. That is also its band gap.", "The transition across r²SCAN+rVV10's least direct gap, at the zone-boundary point k = (1, 0, 0), is forbidden or nearly so: its Kane energy 2|p|²/m is under 0.01 eV. The first transition at that point whose mean Kane energy is 1 eV or more lies 1.42 eV higher.", "Direct absorption that is under 1 per μm, but can still matter in a thick piece, begins at the least direct gap of 1.30 eV.", "Some polarisation reaches 1 per μm at 1.62 eV, and at 2.43 eV all of them do, a spread of 0.81 eV. The first polarisation lies along b and the last at 43° from a, 90° apart.", "Up to 8 eV, the mean ε₂, smoothed by 0.1 eV, has peaks of 12 at 5.0 eV and 4.8 at 7.2 eV.", "Light of 589 nm lies above the direct gap, so the index there is the real part of a complex one, which we haven't tested and which can change fast with the wavelength. The mean index rises by 0.1780 from 656 to 486 nm, for an Abbe number of 7.8, which doesn't count, since the crystal absorbs at or near those wavelengths.", "Sunlight (AM1.5G) offers 35.9 mA/cm² above the band gap of 1.30 eV, of which a film 500 nm thick on a mirror, with no reflection at its front, absorbs 22.0. With only the radiative loss of a perfect absorber with that gap, a film's efficiency would be 20.0%.", "The remaining notes are on the crystal's structure and ground state.", "At its size, the gap in r²SCAN+rVV10 is typically 20 to 40% too narrow, by our tests, and can be under half the real one."]}, "run_times": {"this_property": ["HSE06 single point with band energies (6 atoms, 90 k-points, bands at 2 k-points): 5 s on 16 vCPUs (AMD EPYC).", "r²SCAN+rVV10 single point with independent-particle optics (6 atoms, 192 k-points, 56 bands, k·p interpolation between the k-points): 16 s on 4 vCPUs (AMD EPYC).", "r²SCAN+rVV10 single point with independent-particle optics (6 atoms, 192 k-points, 1 k-point for the optics, 10 empty bands): 10 s on 4 vCPUs (AMD EPYC).", "Together these used 3.1 vCPU-minutes."]}}